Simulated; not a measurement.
{"material": "amorphous Ge₃₂Se₄₄S₂₄", "family": "infrared chalcogenide glasses", "design": {"base": "Se", "second": "Ge", "second_percent": 32, "third": "S", "third_percent": 24, "fourth": null, "fourth_percent": 0}, "nominal_atomic_percent": {"Ge": 32.0, "S": 24.0, "Se": 44.0}, "method": "One cell of this glass, which learned potentials quenched from the melt and DFT then relaxed. One cell's values scatter about the glass's. The melts were cooled under a load, which was chosen to bring six trial glasses near their measured densities. So fast a quench leaves more disorder than a real glass has, and the composition may really crystallise or unmix. VASP then calculated the cells in r²SCAN+rVV10 at one k-point, without spin. A cell counts as relaxed if no force is over 0.15 eV/Å. A learned potential proposes how the ions follow a strain or a field, and directions in which it slides are pinned. That can leave one cell's modulus a fifth too high. The moduli are Voigt's averages, an upper bound. Neighbours are counted within 0.4 Å of the sum of their covalent radii but not across four-membered rings, and their means are over the atoms. The mean bond length averages each kind of bond's median. The formation energy is from the elements' crystals and molecules, whose runs had their own cutoff and k-meshes, with no correction. The electrons' responses are plain r²SCAN's. The spectrum is of independent electrons on a finer mesh, with the empty bands raised by HSE06's shift. Tauc's line is fitted where α is 100,000 to 400,000 per cm. The index is at 1550 nm, from that spectrum alone. The index leaves out the defects' absorption, below the Tauc gap or under 0.25 eV in r²SCAN. A nearly gapless cell's index can be a fifth from the others'.", "check_against_measurements": {"summary": "Against measurements on chalcogenide films and glasses, this method's mean error, and its root-mean-square error in a change, were: density 3% low and 4% (32 cases, and 1 with no value); Young's modulus 14% low and 20% (32 cases); index 7% high and 11% (18 cases); dielectric constant κ 4% high and 24% (8 cases, and 2 with no value); Tauc gap 22% low and 29% (27 cases). Over amorphous materials of all sorts, they were 1% high and 2% for 50 bond lengths, and 1% high and 13% for 53 coordination numbers. Between like materials the Tauc gap did no better than predicting no change. There were too few cases to judge dielectric constant κ. No formation energy or thermal conductivity was compared.", "properties": {"density": {"bar": "met", "least_change_taken_as_resolved": "10%"}, "Young's modulus": {"bar": "missed, with an error in a change of 20%, against a bar of 13% and 44% for predicting no change", "least_change_taken_as_resolved": "22%"}, "refractive index": {"bar": "missed, with an error in a change of 11%, against a bar of 3.5% and 22% for predicting no change", "least_change_taken_as_resolved": "13%"}, "mean bond length": {"bar": "missed, with an error in a change of 2.7% among films, against a bar of 2% and 22% for predicting no change", "least_change_taken_as_resolved": "4%"}, "mean coordination number": {"bar": "missed, with an error in a change of 13% (15% among films), against a bar of 10% and 69% for predicting no change", "least_change_taken_as_resolved": "17%"}}, "failed": {"Tauc gap, between like materials": "an error in a change of 29%, against a bar of 9% and 24% for predicting no change"}}, "atoms_in_the_cell": {"Ge": 32, "S": 24, "Se": 44}, "density_g_per_cm3": 3.64, "youngs_modulus_gpa": 13.913, "mean_coordination": 2.64, "mean_bond_length_angstrom": 2.328, "formation_energy_ev_per_atom": -0.219, "static_dielectric_constant": 7.378, "refractive_index": 2.315, "tauc_gap_ev": 1.555, "bulk_modulus_gpa": 12.154, "shear_modulus_gpa": 5.314, "electronic_dielectric_constant": 5.347, "hse06_gap_between_levels_at_gamma_ev": 1.72, "failures": [], "structure_from_the_learned_potential": {"cubic_cell_side_angstrom": 14.381, "positions_angstrom": {"Ge": [[5.871, 10.882, 2.399], [1.251, 13.533, 1.05], [13.827, 5.785, 2.244], [6.202, 8.557, 10.082], [1.278, 0.738, 4.25], [7.036, 13.513, 7.786], [7.473, 1.479, 9.595], [8.955, 7.327, 11.93], [5.839, 4.08, 7.285], [7.655, 13.174, 4.37], [8.24, 2.261, 3.577], [13.054, 12.442, 9.431], [2.629, 6.876, 1.109], [2.054, 2.965, 12.263], [10.414, 9.684, 14.079], [4.741, 2.589, 13.332], [10.544, 10.664, 3.157], [13.017, 5.574, 5.103], [1.329, 13.225, 11.744], [11.855, 5.411, 7.915], [2.948, 1.923, 6.451], [13.044, 13.423, 2.418], [3.951, 7.05, 8.824], [10.753, 4.648, 10.595], [13.762, 8.425, 0.009], [6.959, 9.816, 13.269], [9.875, 11.482, 8.22], [1.801, 6.744, 11.957], [6.909, 2.337, 0.903], [2.801, 9.207, 3.52], [12.085, 10.697, 6.509], [1.078, 0.656, 9.235]], "S": [[9.103, 0.425, 4.603], [7.448, 7.662, 13.536], [8.63, 0.689, 7.833], [0.335, 11.927, 2.321], [5.665, 10.205, 11.493], [12.551, 6.694, 0.656], [7.681, 11.447, 8.361], [5.308, 6.556, 10.546], [4.04, 2.999, 11.252], [2.542, 0.327, 2.433], [10.873, 12.614, 6.52], [12.029, 6.377, 9.939], [2.73, 2.392, 14.286], [10.564, 9.463, 7.583], [0.009, 6.969, 4.033], [6.097, 2.187, 2.991], [5.337, 10.14, 0.388], [9.034, 5.129, 11.95], [13.815, 12.121, 11.541], [6.053, 4.129, 14.247], [5.971, 13.165, 5.802], [10.923, 8.166, 12.546], [0.269, 8.375, 12.369], [2.31, 14.199, 6.036]], "Se": [[6.837, 3.779, 9.447], [12.602, 10.5, 0.104], [8.526, 8.304, 9.827], [1.292, 7.797, 6.789], [13.304, 0.23, 8.425], [1.411, 4.878, 1.352], [10.833, 12.186, 10.235], [6.955, 9.513, 4.089], [12.524, 9.972, 4.289], [2.092, 2.651, 8.559], [8.84, 11.262, 13.217], [10.782, 12.77, 2.061], [13.871, 4.531, 7.035], [7.09, 5.264, 5.601], [12.5, 4.134, 3.271], [2.109, 9.648, 5.713], [0.514, 4.69, 11.957], [13.974, 10.817, 7.943], [8.687, 10.916, 4.869], [8.962, 3.97, 5.099], [13.322, 0.272, 4.411], [2.611, 12.69, 13.644], [0.498, 1.172, 11.615], [10.19, 3.833, 8.456], [7.044, 12.915, 2.132], [5.3, 1.999, 6.297], [10.89, 1.1, 10.936], [1.809, 7.522, 9.674], [5.637, 14.339, 9.486], [2.434, 13.123, 9.655], [9.591, 8.945, 1.816], [1.406, 8.951, 1.305], [8.652, 1.111, 11.664], [6.006, 0.667, 13.838], [5.086, 9.004, 8.059], [11.843, 3.001, 11.919], [3.681, 11.393, 3.126], [3.722, 6.769, 13.397], [13.647, 0.312, 0.482], [3.816, 5.352, 7.159], [4.111, 7.296, 2.949], [1.797, 3.01, 4.693], [9.201, 2.413, 1.384], [11.192, 6.732, 6.069]]}}, "structure_relaxed_by_dft": {"cubic_cell_side_angstrom": 14.417, "positions_angstrom": {"Ge": [[5.756, 10.779, 2.053], [1.134, 13.706, 1.191], [14.093, 5.882, 2.326], [6.509, 8.517, 9.914], [0.89, 0.73, 4.421], [7.124, 13.554, 7.613], [7.381, 1.624, 9.27], [8.76, 7.018, 12.083], [5.707, 4.022, 6.792], [7.87, 12.763, 4.274], [8.452, 1.812, 3.568], [13.098, 12.58, 9.802], [2.771, 7.141, 1.183], [2.156, 3.156, 12.311], [10.452, 9.038, 0.031], [4.741, 2.526, 13.541], [10.629, 10.585, 3.498], [12.765, 6.091, 5.031], [1.333, 13.483, 12.024], [11.815, 5.67, 7.95], [2.558, 1.941, 6.598], [12.92, 13.294, 2.424], [4.262, 7.186, 8.406], [10.735, 4.624, 10.59], [14.059, 8.123, 13.994], [6.805, 9.585, 13.162], [9.983, 11.653, 8.54], [2.133, 6.886, 11.581], [7.018, 2.021, 0.948], [2.512, 9.89, 3.782], [12.228, 11.007, 6.868], [0.961, 0.883, 9.555]], "S": [[9.363, 14.408, 4.518], [6.95, 7.362, 13.339], [8.676, 0.747, 7.656], [0.32, 11.987, 2.375], [5.846, 10.193, 11.235], [13.309, 6.111, 0.254], [7.781, 11.625, 8.57], [5.347, 6.62, 10.286], [4.174, 2.848, 11.396], [2.204, 0.643, 2.601], [11.079, 12.934, 7.059], [11.827, 6.519, 10.034], [2.698, 2.795, 0.009], [10.734, 9.661, 7.847], [13.732, 7.603, 3.697], [6.302, 1.703, 3.048], [5.135, 10.465, 14.347], [8.674, 4.878, 11.494], [13.886, 12.307, 11.906], [6.224, 3.911, 0.043], [6.125, 13.083, 5.651], [10.543, 7.055, 13.412], [0.249, 8.206, 11.897], [1.988, 14.223, 6.183]], "Se": [[6.828, 3.906, 8.892], [12.581, 10.01, 14.255], [8.853, 8.294, 10.089], [1.467, 8.587, 6.686], [13.244, 0.35, 8.769], [1.955, 5.284, 2.445], [10.892, 12.21, 10.635], [6.384, 8.613, 2.863], [12.748, 10.418, 4.651], [1.959, 2.836, 8.732], [8.954, 10.607, 13.425], [10.825, 12.359, 1.907], [13.994, 5.632, 7.029], [7.097, 4.934, 5.05], [12.684, 4.31, 3.429], [3.003, 10.303, 6.116], [0.71, 4.783, 11.598], [14.129, 11.025, 8.299], [8.863, 10.78, 5.078], [8.985, 3.578, 5.104], [12.996, 0.165, 4.414], [2.649, 13.006, 13.909], [0.48, 1.367, 11.925], [10.818, 3.575, 8.466], [7.417, 12.489, 1.968], [4.827, 1.988, 5.974], [10.644, 1.269, 11.089], [2.098, 8.013, 8.961], [5.574, 0.072, 9.145], [2.404, 13.422, 9.924], [9.978, 8.588, 2.34], [1.222, 8.934, 1.144], [8.313, 1.259, 11.474], [5.801, 0.47, 14.035], [5.758, 8.919, 7.718], [11.647, 3.098, 12.167], [3.954, 11.79, 3.105], [3.704, 6.67, 13.542], [13.474, 0.255, 0.541], [3.827, 5.49, 6.785], [4.203, 7.8, 3.168], [1.061, 2.989, 5.095], [9.338, 2.042, 1.337], [10.725, 6.697, 6.077]]}}, "run_times": ["melt and quench on a learned NEP in LAMMPS, and an anneal on PET-MAD-S 1.6, 6 runs (100 atoms): 1,311 to 1,433 s each on 4 vCPUs (AMD EPYC).", "r²SCAN+rVV10 relaxation in VASP, 6 runs (100 atoms): 354 to 2,252 s each on 16 vCPUs (AMD EPYC).", "r²SCAN response to a field in VASP, 4 runs (100 atoms): 1,121 to 2,843 s each on 16 vCPUs (AMD EPYC, Intel Xeon).", "r²SCAN+rVV10 force constants in VASP, 4 runs (100 atoms): 623 to 1,153 s each on 16 vCPUs (AMD EPYC).", "r²SCAN+rVV10 elastic constants in VASP, 6 runs (100 atoms): 820 to 1,438 s each on 16 vCPUs (AMD EPYC, Intel Xeon).", "HSE06 levels in VASP, 4 runs (100 atoms): 176 to 240 s each on 16 vCPUs (AMD EPYC, Intel Xeon).", "r²SCAN optical spectrum in VASP, 4 runs (100 atoms): 501 to 1,292 s each on 16 vCPUs (AMD EPYC, Intel Xeon)."]}